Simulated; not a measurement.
{"formula": "(H3O)TcO4", "space_group": "P1", "property": "spin–orbit splittings at the band edges", "method": {"name": "r²SCAN with spin–orbit coupling", "program": "dft", "known_error": "In our tests on 11 semiconductors with no atom heavier than tellurium, r²SCAN's split-off energies were typically 5% under the measured ones (in Carrier and Wei, arXiv:cond-mat/0403409), while its gaps are usually too narrow, and its spin splittings have had only one test against measurement (Sakano et al., arXiv:1205.3005)."}, "notes": ["The bands, and so the gap, were made self-consistent with spin–orbit coupling, with no atom moved.", "Coordinates of k are in the reciprocal axes of the conventional cell.", "The remaining notes are on the crystal's structure and ground state.", "In a crystal of molecules, the gap in r²SCAN+rVV10 was typically 35 to 45% narrower than by G₀W₀ in our tests."], "values": {"r²SCAN_gap_without_the_coupling_eV": 3.6, "r²SCAN_gap_with_the_coupling_eV": 3.6, "valence_top_at": "zone-boundary point k = (0, 0, 0.5)", "conduction_bottom_at": "Γ", "valence_spin_splitting_meV": 0, "valence_spin_splitting_coefficient_α_eV_Å": "under 0.05", "conduction_spin_splitting_meV": 0, "conduction_spin_splitting_coefficient_α_eV_Å": "under 0.05"}, "structure": {"cell": {"a": 5.746, "b": 6.048, "c": 6.914, "alpha": 64.68, "beta": 66.99, "gamma": 87.67}, "sites": [["Tc", "1a", 0, 0, 0], ["Tc", "1a", 0.2491, 0.7383, 0.5135], ["O", "1a", 0.0215, 0.1133, 0.1841], ["O", "1a", 0.2148, 0.6208, 0.3374], ["O", "1a", 0.2983, 0.9516, 0.8413], ["O", "1a", 0.3691, 0.5313, 0.7008], ["O", "1a", 0.4521, 0.0177, 0.343], ["O", "1a", 0.4851, 0.4637, 0.0441], ["O", "1a", 0.7198, 0.2251, 0.513], ["O", "1a", 0.799, 0.7301, 0.1592], ["O", "1a", 0.8856, 0.2126, 0.8102], ["O", "1a", 0.9598, 0.7864, 0.671], ["H", "1a", 0.383, 0.5449, 0.1447], ["H", "1a", 0.4304, 0.4931, 0.9142], ["H", "1a", 0.4642, 0.2818, 0.1505], ["H", "1a", 0.5515, 0.1124, 0.6262], ["H", "1a", 0.808, 0.2277, 0.6133], ["H", "1a", 0.8269, 0.166, 0.3951]], "relaxed_in": "r²SCAN+rVV10", "starting_structure": "a guess, made by putting other elements into another crystal's structure, and relaxing or resizing it with learned potentials"}, "ground_state": {"method": "r²SCAN+rVV10", "program": "dft", "energy_above_hull_meV_per_atom": 0, "magnetic_order": "none"}, "notes_on_the_results": {"notes": ["Without the coupling, neither edge is a threefold level that lies clear of the other bands, so no split-off energy is given.", "Spins at the valence edge: the band's two branches lie within 1 meV of each other. Near the zone-boundary point k = (0, 0, 0.5) they have no splitting that is linear in k, or one with a coefficient under 0.05 eV Å. The fit gives about 0.014, which is too small to be resolved here.", "Spins at the conduction edge: the band's two branches lie within 1 meV of each other. Near Γ they have no splitting that is linear in k, or one with a coefficient under 0.05 eV Å. The fit gives about 0.007, which is too small to be resolved here."]}, "run_times": {"this_property": ["r²SCAN single point (18 atoms, 4×4×4 k-mesh): 24 s on 4 vCPUs (Intel Xeon).", "r²SCAN single point (18 atoms, 210 k-points): 16 s on 16 vCPUs (Intel Xeon).", "r²SCAN single point with band energies (18 atoms, 4×4×4 k-mesh, bands at 197 k-points): 14 s on 16 vCPUs (Intel Xeon).", "r²SCAN single point with band energies, 2 runs (18 atoms, 4×4×4 k-mesh): 22 s (bands at 15 k-points) and 24 s (bands at 14 k-points) on 4 vCPUs (Intel Xeon).", "r²SCAN+SOC single point with band energies (18 atoms, 4×4×4 k-mesh, with a search for the band edges over many further k-points): 37 s on 16 vCPUs (Intel Xeon).", "Together these used 23 vCPU-minutes."]}}